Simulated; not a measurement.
{"formula": "RbNpO4", "space_group": "P2_1/c", "property": "refractive index and optical absorption", "method": {"name": "r²SCAN by independent particles, moved to HSE06's gap, without excitons, local fields, phonons or spin–orbit coupling", "program": "dft", "known_error": "In our tests on 54 crystals with direct gaps over 1.2 eV, it missed the refractive index measured below the gap by 3% on average, while Abbe numbers were about a quarter too high, and absorption near the edge was often only half the measured."}, "notes": ["The onsets share the error of HSE06's gap. In our three tests on gaps that end in an empty f level, HSE06 without spin–orbit coupling lay 0 to 1.1 eV above the measured optical gap.", "The remaining notes are on the crystal's structure and ground state.", "Where empty 5f levels set the gap, that in r²SCAN can be far narrower than a hybrid functional's, and we haven't tested it against measurement.", "With spin–orbit coupling a gap in r²SCAN is usually too narrow, so it needn't be nearer the real one than the gap without."], "caution": "Some of these results are doubtful; see the notes after them.", "values": {"refractive_index_at_long_wavelengths": 1.97, "electronic_permittivity": 3.89, "refractive_index_at_589_nm": 2.04, "refractive_index_at_589_nm_by_polarisation": {"at 30° from a": 2.0, "along b": 2.01, "at 32° from c": 2.1}, "birefringence_at_long_wavelengths": 0.09, "birefringence_at_589_nm": 0.099, "abbe_number": 18, "onset_of_direct_absorption_at_1_per_μm_eV": 3.66, "onset_above_band_gap_eV": 0.41, "onset_of_direct_absorption_at_10_per_μm_eV": 4.05, "direct_absorption_at_589_nm_per_μm": 0, "efficiency_of_an_ideal_solar_cell_0.5_μm_thick_by_direct_absorption_percent": 0.8}, "structure": {"cell": {"a": 6.273, "b": 5.939, "c": 5.615, "beta": 91.84}, "sites": [["Rb", "2a", 0, 0, 0], ["Np", "2d", 0.5, 0, 0.5], ["O", "4e", 0.2228, 0.0892, 0.5247], ["O", "4e", 0.4172, 0.6796, 0.7207]], "relaxed_in": "r²SCAN", "starting_structure": "a calculated one from the Alexandria database"}, "ground_state": {"method": "r²SCAN", "program": "dft", "energy_above_hull_meV_per_atom": 26, "magnetic_order": "none"}, "notes_on_the_results": {"notes": ["Every transition is moved up by 1.79 eV, which makes the least direct gap 3.27 eV, as in HSE06. The band gap in HSE06 is 3.25 eV, and without phonons nothing is absorbed between the two.", "The transition across r²SCAN's least direct gap, at Γ, is forbidden or nearly so: its Kane energy 2|p|²/m is under 0.01 eV. No transition at that point up to 3.0 eV higher has a mean Kane energy of 1 eV.", "Direct absorption that is under 1 per μm, but can still matter in a thick piece, begins at the least direct gap of 3.27 eV.", "Some polarisation reaches 1 per μm at 3.55 eV, and at 4.11 eV all of them do, a spread of 0.56 eV. The first polarisation lies at 19° from c and the last at 5° from a, 64° apart. In between, the strongest absorption falls back to 1.6 per μm, at 3.70 eV.", "Up to 10 eV, the mean ε₂, smoothed by 0.1 eV, has peaks of 3.8 at 4.3 eV, 2.9 at 5.0 eV, 2.3 at 6.2 eV and 4.0 at 8.2 eV.", "The shift exceeds the gap that it corrects, so the strength of the absorption near the edge is uncertain. With an empty 5f shell, the real absorption can begin far under HSE06's gap. UO₃'s begins about 1 eV under it (Wei et al., Chem. Sci. 16, 6744, 2025), and uranyl salts absorb from 2.5 eV (Skrodzki et al., Sci. Rep. 8, 11629, 2018), though our HSE06 gives UO₂F₂ a gap of 5.0 eV. If p, d or f levels of Np form a band edge, spin–orbit coupling mixes them, which can brighten a weak or forbidden transition, though not one that parity forbids, and can shrink the spread between polarisations. r²SCAN misplaces the f levels of Np, so the transitions from or to them are unreliable.", "Spin–orbit coupling, which is left out, narrows the least direct gap by 0.59 eV, and may move the onsets by as much. The Abbe number would be lower, with the edge so near to blue light. A solar cell's efficiency could be far from this one.", "The remaining notes are on the crystal's structure and ground state.", "Another structure of this formula, one built by analogy with a form of BaNpO₄, in space group P2_1/c too but with its atoms arranged differently, lies 16 meV per atom below the crystal."]}, "run_times": {"this_property": ["HSE06 single point with band energies (12 atoms, 90 k-points, bands at 6 k-points): 2.9 min on 16 vCPUs (AMD EPYC).", "r²SCAN single point with independent-particle optics, 2 runs (12 atoms, 90 k-points): 20 s (1 k-point for the optics, 41 empty bands) and 4.2 min (67 empty bands, k·p interpolation between the k-points) on 4 vCPUs (AMD EPYC).", "Together these used 64 vCPU-minutes."]}}